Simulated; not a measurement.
{"material": "amorphous SiO₂/largely crystalline HfO₂ with an oxide layer of 75% Ga and 25% C", "family": "dipole layers between amorphous silica and largely crystalline hafnia", "design": {"dopant": "C", "codopant": "Ga", "share": 75}, "added_cations_1e14_per_cm2": {"C": 1.81, "Ga": 5.44}, "method": "Learned potentials made this structure. NEP89 quenched the two films, and PET-MAD relaxed them, and then, with every mass set to 25 u, melted the middle of the stack at 5000 K, held it at 3200 K for 4.5 ps, cooled it to 1400 K in 9 ps and then to 100 K, and relaxed it. r²SCAN at 500 eV (PAW, Γ point, dipole correction) then relaxed it for up to 12 steps, towards 0.12 eV/Å. Atoms tagged 0 stayed where the potentials put them, and those tagged 2 moved as one body. The undoped stacks' and crystalline oxides' values were calculated beforehand in the DFT code, with the same PAW files. A threshold shift is the vacuum step of a blank, which is the same stack with a layer of HfO₂, less this stack's. In trials with C alone, no chain of bonds joined the silica to the hafnia in 12 of 16 cells. The shift of such a cell is that of two separate faces with the oxide between them, and not of a bonded gate stack. About half of the carbon was free CO₂.", "check_against_measurements": "This method missed its check: for six elements, differences between mean shifts were 0.32 V off, where 0.25 was allowed and predicting no change gives 0.44. That supports a large change's direction, and not its size. The other quantities are unchecked. No measured shift was compared for C. No measured shift was compared for Ga.", "limits": "There is no silicon channel, gate metal or fixed charge, and the layer was put at the interface by hand. The potentials have no explicit long-range electrostatics. PET-MAD's energies favour large dipoles more than r²SCAN's do, so it probably exaggerates differences between layers. The slab's free faces can set its gap. The melt's height is fixed by an assumed volume for each oxide, which the added thickness mostly repeats.", "note": "This is one small glass. Its step scatters from glass to glass by 0.6 to 1.2 V, depending on the layer, so only the mean of many is a prediction. A state's shares are as the DFT code divides it among the atoms, and another division would give other shares.", "zero_of_the_shifts": "The blank only adds HfO₂ to HfO₂, which should shift nothing, yet its vacuum step lies 0.26 ± 0.05 V from that of the stack with no layer, for an unknown cause. So the zero of these shifts is unsure by about that much, and those from the blank were mostly more negative than the measured ones.", "threshold_shift_of_all_cells_V": {"mean": 0.051, "standard_error": 0.082, "cells": 126, "mean_from_the_stack_with_no_layer": 0.314}, "r2SCAN": {"vacuum_step_hafnia_less_silica_eV": -1.567, "slab_gap_eV": 3.764, "highest_filled_state_shares": {"Si": 0.0, "O": 0.94, "Hf": 0.01, "Ga": 0.05, "C": 0.0}, "lowest_empty_state_shares": {"Si": 0.0, "O": 0.41, "Hf": 0.59, "Ga": 0.0, "C": 0.0}, "threshold_shift_V": -0.454, "largest_force_left_eV_per_angstrom": 0.09, "dopants": {"C": {"effective_coordination_number": 2.0, "oxygen_bond_angstrom": 1.161, "share_of_its_oxygens_on_Si": 0.0, "share_of_its_oxygens_on_Hf": 0.0}, "Ga": {"effective_coordination_number": 3.54, "oxygen_bond_angstrom": 1.839, "share_of_its_oxygens_on_Si": 0.11, "share_of_its_oxygens_on_Hf": 0.78}}, "Si_O_Si_bridges": 47, "oxygens_on_one_Si": 2, "O_O_bonds": 0}, "structure_from_the_learned_potentials": {"cell_angstrom": [10.5, 10.5, 29.0], "elements": "Si O O Si O O Si O O O O O O O O O O O Si Si O Si O O O O Si Si O O Si O O Si Si O Si O Si Si O O O O Si Si O O O O O O O Si Si O O O Si Si Si O O Si O O O Si O O O Si O Hf Hf O Hf O O O Hf O O Hf O O O O O O Hf Hf Hf O O O O Hf O Hf Hf O O Hf Hf O O Hf O Hf Hf O Hf O Hf O Hf O O O O O Hf O O Hf O O O Hf O O O O O O O O O O O Hf O Hf O Ga Ga O O O O C O C Ga O Ga O Ga O O O O Ga O", "tags": "110110010111001001101111011001000100010100000111100100100011011010001010111222122112212221121211222211121221122221121111221122121121211221221112111111111111111111111", "positions_angstrom": [[3.26, 9.575, 11.004], [3.365, 6.812, 9.67], [6.627, 9.704, 5.393], [9.861, 0.777, 11.02], [7.304, 6.553, 11.991], [6.718, 4.893, 7.587], [4.509, 2.993, 8.3], [5.905, 2.873, 9.098], [7.6, 8.615, 7.685], [0.555, 0.754, 12.122], [4.882, 5.806, 11.472], [7.047, 9.51, 10.303], [5.556, 5.339, 5.25], [1.045, 4.351, 5.91], [4.356, 9.862, 9.858], [8.348, 3.036, 8.25], [1.243, 9.675, 5.524], [7.181, 4.776, 10.187], [0.714, 6.095, 11.009], [0.204, 8.68, 6.3], [3.628, 8.221, 11.813], [7.556, 9.888, 11.825], [2.378, 2.201, 13.493], [0.686, 7.355, 9.994], [4.457, 6.346, 7.369], [8.408, 0.768, 11.703], [3.531, 6.69, 11.266], [7.862, 9.688, 6.47], [9.864, 2.401, 6.213], [0.492, 4.677, 10.277], [4.021, 10.445, 8.409], [7.293, 3.114, 5.802], [2.915, 6.08, 5.276], [0.753, 3.134, 9.865], [3.371, 5.82, 8.432], [4.822, 3.277, 6.72], [7.117, 3.914, 8.83], [9.958, 9.95, 10.073], [1.555, 5.878, 6.166], [6.35, 6.051, 10.788], [3.652, 4.265, 8.849], [3.831, 10.454, 5.289], [1.917, 5.953, 7.747], [3.85, 1.557, 8.499], [6.113, 4.17, 6.248], [1.973, 1.54, 12.086], [6.173, 7.155, 9.586], [9.971, 6.395, 12.016], [6.415, 10.048, 12.936], [1.891, 1.73, 6.142], [5.171, 9.845, 7.428], [1.981, 2.536, 10.787], [8.015, 0.734, 6.958], [0.844, 2.901, 6.646], [8.692, 7.292, 11.589], [9.223, 9.119, 5.792], [2.683, 10.059, 7.574], [0.941, 3.118, 8.26], [0.558, 8.895, 9.5], [7.344, 8.273, 9.277], [2.395, 0.167, 6.087], [2.145, 6.031, 11.818], [8.657, 8.741, 12.283], [8.362, 2.306, 6.779], [1.909, 9.527, 10.133], [4.749, 7.971, 5.37], [0.517, 7.113, 5.908], [4.431, 6.442, 5.755], [8.638, 7.502, 9.945], [0.293, 8.938, 7.907], [10.011, 2.152, 10.186], [5.069, 9.499, 5.829], [1.452, 8.772, 18.573], [8.306, 2.095, 19.775], [0.496, 0.82, 18.365], [3.726, 9.125, 21.931], [4.843, 7.376, 22.22], [6.208, 0.374, 23.692], [3.729, 7.431, 20.133], [3.724, 5.63, 21.932], [4.841, 0.375, 22.217], [1.425, 2.469, 17.788], [2.0, 3.796, 19.909], [7.506, 9.119, 23.321], [3.726, 2.128, 21.93], [7.243, 7.196, 19.88], [8.976, 5.622, 21.932], [6.252, 2.12, 21.734], [8.65, 0.369, 23.743], [0.556, 7.848, 16.24], [2.502, 8.826, 16.484], [2.258, 9.124, 23.325], [3.172, 5.54, 19.72], [3.402, 3.877, 23.744], [6.475, 2.052, 17.471], [9.716, 3.885, 20.193], [8.65, 3.868, 23.741], [4.84, 3.878, 22.218], [8.655, 7.371, 23.749], [7.503, 2.119, 23.318], [5.482, 0.354, 18.193], [8.357, 9.266, 15.189], [6.408, 6.82, 16.186], [2.255, 2.126, 23.32], [7.126, 8.514, 16.64], [0.959, 3.876, 23.694], [8.977, 9.119, 21.931], [3.034, 9.334, 19.787], [4.525, 3.987, 20.181], [10.094, 7.371, 22.223], [10.09, 3.871, 22.218], [1.006, 9.114, 21.74], [7.506, 5.62, 23.321], [4.59, 0.13, 20.137], [7.978, 9.039, 19.752], [3.407, 7.378, 23.751], [0.104, 7.289, 18.211], [9.773, 7.392, 20.099], [7.682, 1.858, 14.823], [7.162, 0.509, 19.543], [6.254, 9.117, 21.736], [6.214, 7.371, 23.694], [5.462, 3.638, 18.346], [4.367, 5.406, 18.134], [6.209, 3.874, 23.692], [2.255, 5.626, 23.324], [6.391, 9.001, 18.451], [1.002, 2.119, 21.736], [2.005, 0.663, 19.748], [0.446, 3.987, 18.563], [6.253, 5.621, 21.736], [8.762, 4.54, 14.804], [1.003, 5.62, 21.738], [1.506, 5.82, 18.484], [2.91, 9.972, 14.989], [3.401, 0.377, 23.742], [8.975, 2.118, 21.928], [3.469, 7.199, 16.151], [0.964, 7.37, 23.699], [0.96, 0.376, 23.693], [9.668, 0.35, 20.03], [8.298, 5.603, 19.85], [9.417, 5.54, 18.159], [10.091, 0.37, 22.218], [5.508, 4.2, 16.312], [9.938, 9.297, 15.947], [2.992, 2.228, 19.891], [1.304, 4.892, 15.179], [0.604, 10.492, 16.577], [3.488, 4.954, 14.403], [8.938, 8.69, 17.866], [2.388, 4.924, 14.777], [6.007, 10.092, 16.172], [9.374, 3.964, 14.004], [6.346, 2.722, 15.637], [9.498, 2.267, 18.235], [3.464, 1.01, 14.326], [4.2, 2.076, 18.492], [6.67, 0.367, 14.539], [3.155, 0.357, 12.003], [3.74, 9.686, 17.887], [5.097, 1.611, 14.685], [10.008, 3.424, 13.199], [4.823, 6.024, 16.406], [7.213, 3.899, 19.406]]}, "structure_after_r2SCAN": {"cell_angstrom": [10.5, 10.5, 29.0], "elements": "Si O O Si O O Si O O O O O O O O O O O Si Si O Si O O O O Si Si O O Si O O Si Si O Si O Si Si O O O O Si Si O O O O O O O Si Si O O O Si Si Si O O Si O O O Si O O O Si O Hf Hf O Hf O O O Hf O O Hf O O O O O O Hf Hf Hf O O O O Hf O Hf Hf O O Hf Hf O O Hf O Hf Hf O Hf O Hf O Hf O O O O O Hf O O Hf O O O Hf O O O O O O O O O O O Hf O Hf O Ga Ga O O O O C O C Ga O Ga O Ga O O O O Ga O", "tags": "110110010111001001101111011001000100010100000111100100100011011010001010111222122112212221121211222211121221122221121111221122121121211221221112111111111111111111111", "positions_angstrom": [[3.253, 9.642, 11.0], [3.364, 6.814, 9.671], [6.627, 9.704, 5.393], [9.849, 0.862, 10.991], [7.317, 6.571, 11.989], [6.718, 4.893, 7.587], [4.509, 2.993, 8.3], [5.906, 2.873, 9.094], [7.6, 8.615, 7.685], [0.546, 0.824, 12.09], [4.881, 5.867, 11.499], [7.058, 9.547, 10.246], [5.556, 5.339, 5.25], [1.045, 4.351, 5.91], [4.364, 9.866, 9.856], [8.348, 3.036, 8.25], [1.243, 9.675, 5.524], [7.157, 4.787, 10.185], [0.72, 6.163, 11.011], [0.204, 8.68, 6.3], [3.58, 8.277, 11.805], [7.552, 9.937, 11.761], [2.345, 2.307, 13.448], [0.702, 7.452, 10.037], [4.457, 6.346, 7.369], [8.398, 0.82, 11.668], [3.524, 6.738, 11.271], [7.862, 9.688, 6.47], [9.864, 2.401, 6.213], [0.491, 4.773, 10.225], [4.021, 10.445, 8.409], [7.293, 3.114, 5.802], [2.915, 6.08, 5.276], [0.734, 3.216, 9.854], [3.371, 5.82, 8.432], [4.822, 3.277, 6.72], [7.117, 3.914, 8.83], [9.957, 10.049, 10.023], [1.555, 5.878, 6.166], [6.346, 6.07, 10.796], [3.652, 4.265, 8.849], [3.831, 10.454, 5.289], [1.917, 5.953, 7.747], [3.85, 1.557, 8.499], [6.113, 4.17, 6.248], [1.956, 1.624, 12.052], [6.173, 7.173, 9.593], [9.979, 6.453, 12.023], [6.393, 10.121, 12.847], [1.891, 1.73, 6.142], [5.171, 9.845, 7.428], [1.965, 2.622, 10.762], [8.015, 0.734, 6.958], [0.844, 2.901, 6.646], [8.692, 7.326, 11.578], [9.223, 9.119, 5.792], [2.683, 10.059, 7.574], [0.941, 3.118, 8.26], [0.56, 8.973, 9.498], [7.344, 8.278, 9.265], [2.395, 0.167, 6.087], [2.142, 6.07, 11.824], [8.639, 8.789, 12.236], [8.362, 2.306, 6.779], [1.905, 9.631, 10.12], [4.749, 7.971, 5.37], [0.517, 7.113, 5.908], [4.431, 6.442, 5.755], [8.642, 7.516, 9.935], [0.293, 8.938, 7.907], [9.98, 2.265, 10.207], [5.069, 9.499, 5.829], [1.603, 8.933, 18.395], [8.458, 2.298, 19.582], [0.638, 1.011, 18.164], [3.872, 9.321, 21.73], [4.99, 7.572, 22.019], [6.355, 0.57, 23.491], [3.875, 7.618, 19.946], [3.871, 5.826, 21.731], [4.987, 0.571, 22.016], [1.574, 2.65, 17.582], [2.146, 3.976, 19.709], [7.653, 9.315, 23.12], [3.872, 2.323, 21.729], [7.394, 7.388, 19.673], [9.123, 5.818, 21.731], [6.399, 2.315, 21.533], [8.797, 0.565, 23.542], [0.676, 8.025, 16.048], [2.627, 8.986, 16.309], [2.404, 9.32, 23.124], [3.32, 5.733, 19.528], [3.548, 4.073, 23.543], [6.592, 2.264, 17.247], [9.873, 4.088, 19.99], [8.797, 4.064, 23.541], [4.987, 4.074, 22.017], [8.802, 7.567, 23.548], [7.65, 2.315, 23.117], [5.619, 0.56, 17.997], [8.491, 9.5, 15.014], [6.492, 7.058, 15.96], [2.402, 2.322, 23.119], [7.241, 8.732, 16.431], [1.106, 4.072, 23.493], [9.124, 9.315, 21.73], [3.188, 9.517, 19.587], [4.674, 4.187, 19.98], [10.241, 7.567, 22.022], [10.237, 4.067, 22.018], [1.153, 9.31, 21.54], [7.652, 5.816, 23.12], [4.726, 0.335, 19.94], [8.114, 9.24, 19.542], [3.554, 7.574, 23.55], [0.237, 7.472, 18.013], [9.92, 7.578, 19.902], [7.752, 2.047, 14.59], [7.304, 0.728, 19.333], [6.4, 9.313, 21.536], [6.36, 7.567, 23.493], [5.605, 3.846, 18.147], [4.51, 5.612, 17.942], [6.356, 4.07, 23.491], [2.402, 5.822, 23.123], [6.54, 9.21, 18.252], [1.149, 2.315, 21.535], [2.142, 0.846, 19.551], [0.604, 4.179, 18.347], [6.4, 5.817, 21.535], [8.657, 4.709, 14.613], [1.15, 5.816, 21.537], [1.651, 6.016, 18.31], [3.068, 10.106, 14.815], [3.548, 0.573, 23.541], [9.122, 2.314, 21.727], [3.552, 7.342, 15.941], [1.11, 7.566, 23.498], [1.106, 0.572, 23.492], [9.811, 0.543, 19.831], [8.454, 5.799, 19.652], [9.563, 5.73, 17.956], [10.238, 0.566, 22.018], [5.643, 4.419, 16.113], [10.067, 9.48, 15.773], [3.131, 2.407, 19.694], [1.231, 4.875, 15.149], [0.764, 10.655, 16.396], [3.414, 4.944, 14.36], [9.07, 8.871, 17.67], [2.316, 4.907, 14.738], [6.105, 10.304, 15.991], [9.256, 4.113, 13.814], [6.44, 2.93, 15.425], [9.649, 2.459, 18.044], [3.55, 1.176, 14.192], [4.34, 2.28, 18.3], [6.727, 0.566, 14.36], [3.157, 0.458, 11.962], [3.886, 9.855, 17.695], [5.163, 1.841, 14.495], [9.88, 3.567, 13.005], [4.934, 6.211, 16.196], [7.363, 4.091, 19.207]]}, "run_times": ["melt and quench of 2 cells with the learned potential PET-MAD, 64 runs (165 atoms): 2,053 to 5,381 s each on 4 vCPUs (AMD EPYC, Intel Xeon).", "r²SCAN relaxation, 126 runs (165 atoms): 139 to 1,157 s each on 16 vCPUs (AMD EPYC, Intel Xeon).", "HSE06 single point, 4 runs (165 atoms): 400 to 751 s each on 16 vCPUs (AMD EPYC, Intel Xeon)."]}